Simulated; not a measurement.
{"formula": "NiTiO3", "space_group": "R-3", "property": "relaxed structure and formation energy", "method": {"name": "r²SCAN+U (U = 2.4 eV on Ni and 1.4 eV on Ti)", "program": "dft", "known_error": "On oxides and halides with a U in our tests, it missed measured formation enthalpies by 0.03 eV per atom and volumes by 1% on average. Its competing phases and elements may have used one too. Put on one zero, their energies agreed within 0.13 meV per atom in nine of ten, but about one magnetic run in fifty ended in another state."}, "notes": ["A learned potential took the relaxation's first steps, and DFT finished it. No distortion of lower symmetry was looked for, except any that an order of spins or orbitals brings, so the crystal may be unstable against one.", "The hull is built from a list of measured and predicted phases of these elements, in the same method. Most of those were relaxed by a learned potential and then loosely by DFT, which in a few left the potential's cell as it was.", "The energies of the metals with a U, and of O₂, F₂ and Cl₂, each have a shift that is fitted to measured formation enthalpies.", "The formation energy is relative to Ni's fitted energy, Ti's fitted energy and O₂'s fitted energy.", "Its gap is called direct or indirect in the zone of the magnetic cell, which is twice as large as the crystal's primitive cell and folds its bands.", "In our tests on oxides of divalent Mn or Ni, the gap in r²SCAN with a U was mostly too narrow, by up to 1.8 eV.", "r²SCAN+U can choose the wrong magnetic order, or give one to a crystal that really has none."], "structure": {"cell": {"a": 5.042, "c": 13.798}, "sites": [["Ni", "6c", 0, 0, 0.1496], ["Ti", "6c", 0, 0, 0.356], ["O", "18f", 0.0157, 0.7015, 0.2533]], "relaxed_in": "r²SCAN+U (U = 2.4 eV on Ni and 1.4 eV on Ti)", "before_relaxation": {"source": "a measured one from the Crystallography Open Database", "space_group": "R-3", "cell": {"a": 5.032, "c": 13.792}, "sites": [["Ni", "6c", 0, 0, 0.1494], ["Ti", "6c", 0, 0, 0.3555], ["O", "18f", 0.0178, 0.7027, 0.2545]]}}, "values": {"formation_energy_eV_per_atom": -2.483, "energy_above_hull_meV_per_atom": 0, "band_gap_eV": 3.27, "gap_is_direct": true, "least_direct_gap_eV": 3.27, "density_g_per_cm3": 5.07, "volume_Å3_per_atom": 10.13, "magnetic_order": "antiferromagnetic", "kind_of_order_is_decided_in_this_method": true, "net_moment_μB_per_formula_unit": 0.0, "dimensions_of_bonding": 3, "is_polar": false, "nearest_neighbours_Å": {"Ti–O": 1.87, "Ni–O": 2.05}, "neighbours": {"Ni": "6 O (3 at 2.05 and 3 at 2.11 Å) [NiO₆ octahedron, angles 79 to 100°]", "Ti": "6 O (3 at 1.87 and 3 at 2.10 Å) [TiO₆ octahedron, uneven bonds, angles 79 to 103°]", "O": "2 Ti at 1.87 and 2.10 Å and 2 Ni at 2.05 and 2.11 Å"}, "shortest_distances_of_other_pairs_Å": {"Ni–Ti": 2.85, "Ni–Ni": 2.95, "Ti–Ti": 2.98}, "lowest_mixture_of_other_formulas": [{"formula": "Ni2TiO4", "space_group": "Fd-3m", "share_of_atoms": 0.7, "formation_energy_eV_per_atom": -2.122, "structure_is_from": "Alexandria"}, {"formula": "TiO2", "space_group": "I4_1/amd", "share_of_atoms": 0.3, "formation_energy_eV_per_atom": -3.301, "structure_is_from": "the Materials Project"}], "energy_above_that_mixture_meV_per_atom": -7}, "measured": ["Measured at an unlisted temperature: a = 5.032 Å and c = 13.792 Å (Liferovich and Mitchell, Physics and Chemistry of Minerals, 2005; COD 9007389). The relaxed volume is 0.4% larger. In the measured cell, the relaxed fractional coordinates put every atom within 0.02 Å of its measured place.", "The measured enthalpy of formation is −2.492 eV per atom, at room temperature, taken here to be of the form with space group R-3 (quoted by Friedrich et al., arXiv:1811.08952, 2018).", "The measured magnetic order is antiferromagnetic, in an A-type pattern, at 5 K, by neutron diffraction, on a powder (Rathnayaka et al., arXiv:2509.00513, 2025).", "The measured ordered moment of its Ni atoms is 2.25 μB (quoted by Chi et al., arXiv:1409.1258, 2014).", "The measured Néel temperature is 22 ± 1 K, by neutron diffraction, on a single crystal (Dey et al., arXiv:2102.09417, 2021).", "The measured direction of the moments is in the basal plane, at 2 K, by neutron diffraction, on a single crystal (Dey et al., arXiv:2102.09417, 2021).", "The measured top of the magnon band is 3.7 meV, at 2.4 K, by inelastic neutron scattering, on a single crystal (Kikuchi et al., arXiv:2411.11311, 2024).", "The measured standard entropy is 18.18 J/(K·mol of atoms), at 298 K, by heat-pulse calorimetry (Klemme et al., Chemistry Central Journal, 2011).", "The measured highest Raman-active phonon that isn't an LO mode is about 705 cm⁻¹, by Raman spectroscopy (quoted by Chen et al., Materials, 2022).", "A measured enthalpy of formation is usually for about 298 K, and from the elements in their standard states. It includes zero-point motion and the heat that the compound and its elements take up from 0 K, which a calculated formation energy leaves out.", "A real order can be non-collinear, or repeat over a longer distance than any of the few arrangements that are calculated.", "An ordered moment that is measured by neutrons includes the orbital part, and in an antiferromagnet is lowered by zero-point fluctuations of the spins, while a calculated one is the spin within a sphere.", "Measured: density 5 g/cm³ (hexagonal, 298 K).", "Measured: formation enthalpy -1202.4 kJ/mol, or -2.4924 eV/atom (298 K).", "Measured: formation enthalpy -1201 kJ/mol (298 K).", "Measured: formation enthalpy -1202 kJ/mol (298 K, Kubaschewski's thermochemical tables).", "Measured: saturation moment per atom 0.446 μB (in a saturating field, 1.5 K, pulsed-field magnetisation).", "Measured: volume 10.08 Å³/atom (diffraction).", "Measured: volume 10.11 Å³/atom (diffraction)."], "notes_on_the_results": {"notes": ["Through its 6 O, Ni shares a face with 1 Ti, edges with 3 Ni, and corners with 9 Ti. Through its 6 O, Ti shares a face with 1 Ni, edges with 3 Ti, and corners with 9 Ni.", "The TiO₂ in the mixture lies 8 meV per atom below its usual form, which is in space group P4_2/mnm (COD 9001681).", "Another structure of this formula, one from the Materials Project in space group R3c, lies 11 meV per atom above the crystal.", "The relaxed crystal is itself among the listed phases, one from the Materials Project, and the Materials Project or the COD lists a sample in its space group.", "Occupations of the d shells' natural orbitals, out of 1 for each spin, with U = 2.4 eV on Ni and 1.4 eV on Ti: Ni, majority 1.00 × 3, 0.99 × 2 and minority 0.99 × 3, 0.14 × 2; Ti, majority 0.29 × 2, 0.18 × 3 and minority 0.29 × 2, 0.16 × 3."]}, "run_times": {"relaxation_and_ground_state": ["r²SCAN+U single point, 8 runs: from 5 s (10 atoms, 98 k-points, spin-polarised) to 11 s (20 atoms, 49 k-points, spin-polarised, light settings) on 4 vCPUs, summing to 67 s.", "r²SCAN+U single point, 7 runs (spin-polarised): from 6 s (20 atoms, 64 k-points, light settings) to 9 s (10 atoms, 8×8×8 k-mesh) on 16 vCPUs, summing to 54 s.", "r²SCAN+U relaxation (10 atoms, 98 k-points, spin-polarised, 7 steps): 17 s on 4 vCPUs (Intel Xeon Platinum 8488C).", "r²SCAN+U single point with band energies (20 atoms, 256 k-points, bands at 46 k-points, spin-polarised): 12 s on 16 vCPUs (AMD EPYC).", "r²SCAN+U single point with band energies, 2 runs (20 atoms, 256 k-points, spin-polarised): 3 s (bands at 31 k-points) and 3 s (bands at 30 k-points) on one H100 GPU.", "Together these used 23 vCPU-minutes and 6 s of an H100."]}}